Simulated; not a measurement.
{"formula": "Ge4SeS3", "space_group": "P-1", "property": "a dopant's or impurity's charge states, levels and formation energy", "of": {"defect": "Cl on Se's site"}, "series": ["Guests on Se's site in Ge4SeS3 (P-1)", "Cl on Se's site in different crystals"], "results": {"r²SCAN+rVV10": {"method": {"name": "r²SCAN+rVV10 supercell at one k-point, searched from several starting structures in PBEsol, with more supplied afterwards, corrected for its size, and set against HSE06's band edges, with the energies of the states that are stable or nearly so from a larger supercell of 144 atoms at four k-points", "program": "VASP 6.6.1 for the supercells and the alignment of the band edges, and our DFT code for the host's permittivities, gap in HSE06 and competing phases, with our own scripts for the search, the relaxations and the size correction", "known_error": "As it's run here, 16 levels of single donors were 0.12 eV from measured ones on average, or 39% of their mean depth. It gave no value for 4 more, which may be the harder ones. The tests of the method as it's run here weren't blind: the calculation, and our rules for which values count, were refined after results on those cases had been seen, though nothing was fitted to them. With earlier builds and no larger supercell, a blind test missed our pass mark on 20 donors, whose depths were 0.15 eV from measured ones on average (75% of the mean depth). Formation energies were checked only for 8 interstitial 3d metals in Si, and were 0.43 eV (16%) from measured ones on average, and mostly too low.", "formation_energies": "They are VASP's, all lowered by 0.02 eV, which is our DFT code's difference from it on single points at a charge of +1, each with its own elements. That is because VASP's PAW files here are lighter."}, "values": {"host_band_gap_in_HSE06_eV": 1.62, "stable_charges": [1, -1], "transition_levels": [{"charges": "+1/-1", "above_valence_band_eV": 1.35, "below_conduction_band_eV": 0.26}], "formation_energy_with_fermi_level_at_valence_band_top_eV": {"+1": -0.01, "0": 1.58, "-1": 2.7}, "formation_energy_with_fermi_level_in_mid_gap_eV": 0.8, "growth_for_these_energies": {"favours_the_defect": "most", "chemical_potentials_from_elements_at_0_K_eV": {"Cl": -1.44, "Se": -0.48}, "in_equilibrium_with": ["the phases into which the crystal would decompose, in its place", "elemental Ge", "solid GeSe from Alexandria", "solid GeCl₄ from the Materials Project"]}}, "bader_charges": {"method": "Bader's partition of r²SCAN+rVV10's density in our DFT code, on VASP's structures and spins, in units of e. They are usually much smaller than formal charges.", "by_the_cell's_charge": {"+1": {"guest": -0.61, "atom_that_it_replaces": -0.68, "nearest_neighbours": [{"element": "Ge", "count": 2, "mean_charge": 0.92, "in_the_perfect_crystal": 0.8}]}, "−1": {"atom_that_it_replaces": -0.68, "nearest_neighbours": [{"element": "Ge", "count": 2, "mean_charge": 0.74, "in_the_perfect_crystal": 0.81}]}}}, "second_code": {"method": "Our DFT code repeated the stable states in r²SCAN+rVV10 as single points on VASP's structures and spins, with its own PAW files and its own energies of the elements. It then searched each for a lower electronic state, with the spin free and the atoms held. The structures, the band edges, any change in a larger supercell and any hydrogen-like estimate are taken from the first calculation, so those aren't checked.", "levels_above_valence_band": {"(+1/−1)": {"VASP_eV": 1.35, "dft_eV": 1.37, "difference_as_percent_of_the_gap": 1.0}}, "formation_energy_from_the_elements_in_mid_gap": {"VASP_eV": -0.14, "dft_eV": -0.16, "difference_as_percent": -11.2}, "search_by_charge": {"+1": "It found no state more than 0.05 eV lower.", "−1": "It found no state more than 0.05 eV lower."}}}, "HSE06": {"method": {"name": "HSE06 supercell at one k-point, with the atoms relaxed from where r²SCAN+rVV10 left them after a search in PBEsol, and from the structures that were supplied afterwards, and corrected for its size, with r²SCAN+rVV10's changes of energy in a larger supercell of 144 atoms at four k-points", "program": "Our DFT code, after the semilocal runs in VASP 6.6.1, with our own scripts for the search, the relaxations and the size correction", "known_error": "As it's run here, 19 levels of single donors were 0.10 eV from measured ones on average, or 32% of their mean depth. It gave no value for 1 more, which may be the harder ones. The tests of the method as it's run here weren't blind: the calculation, and our rules for which values count, were refined after results on those cases had been seen, though nothing was fitted to them. With an earlier build of VASP, no larger supercell and the atoms held, a blind test missed our pass mark on 20 donors, whose depths were 0.13 eV from measured ones on average (59% of the mean depth)."}, "values": {"host_band_gap_eV": 1.64, "stable_charges": [1, -1], "transition_levels": [{"charges": "+1/-1", "above_valence_band_eV": 1.41, "below_conduction_band_eV": 0.23}]}}, "DD-RSH-CAM": {"method": {"name": "DD-RSH-CAM supercell at one k-point, with the atoms relaxed from where r²SCAN+rVV10 left them after a search in PBEsol, and from the structures that were supplied afterwards, and corrected for its size, with r²SCAN+rVV10's changes of energy in a larger supercell of 144 atoms at four k-points", "program": "Our DFT code, after the semilocal runs in VASP 6.6.1, with our own scripts for the search, the relaxations and the size correction", "known_error": "As it's run here, 20 levels of single donors were 0.15 eV from measured ones on average, or 50% of their mean depth, and mostly too deep. The tests of the method as it's run here weren't blind: the calculation, and our rules for which values count, were refined after results on those cases had been seen, though nothing was fitted to them. With an earlier build of VASP, no larger supercell and the atoms held, a blind test missed our pass mark on 17 donors, whose depths were 0.19 eV from measured ones on average (79% of the mean depth)."}, "values": {"host_band_gap_eV": 1.57, "stable_charges": [1, -1], "further_charges_may_be_stable": true, "transition_levels": [{"charges": "+1/-1", "above_valence_band_eV": 1.39, "below_conduction_band_eV": 0.18}]}}}, "formation_energy_from_the_elements_in_mid_gap": {"about": "The guest comes from its element at 0 K, and any atom that it replaces returns to its own, so no compound limits their chemical potentials. The Fermi level is in the middle of HSE06's gap, and each method has its own lowest charge there. The elements have r²SCAN's structures and magnetic orders in each method, but for weak moments and moves worth under 0.05 eV, and any change that r²SCAN found in a larger supercell is added in each. Unless it's noted otherwise, the r²SCAN and rev-vdW-DF2 values are VASP's, shifted by our DFT code's difference from it on single points in r²SCAN. The HSE06 value comes from the same code and supercells as its levels, with no dispersion forces. The rev-vdW-DF2 value comes from single points in VASP on r²SCAN's structures and spins, at each charge within 0.5 eV of the lowest in r²SCAN. HSE06's and rev-vdW-DF2's formation energies haven't been checked against measurements.", "r²SCAN+rVV10": {"program": "VASP, shifted towards our DFT code", "charge": 1, "energy_eV": -0.16}, "HSE06": {"program": "our DFT code", "charge": 1, "energy_eV": 0.04, "by_charge_with_fermi_level_at_valence_band_top_eV": {"+1": -0.78, "−1": 2.04}}, "rev-vdW-DF2": {"program": "VASP, shifted towards our DFT code", "charge": 1, "energy_eV": -0.3}, "agreement": {"on_the_sign": "too near zero to tell", "spread_eV": 0.34, "spread_as_percent_of_the_mean_size": 204}}, "explaining_quantities": {"about": "These are for the first supercell, and the charges that came out stable, except those whose energy is only an estimate. Each functional relaxes from the last one's structure, and stops once it's predicted to gain under 8 meV more (16 in r²SCAN, after its first step), so distances may be a few hundredths of an Å off its own minimum, or still the last one's. One k-point can split bonds that should be equal, by as much as 6% for a soft centre in a narrow gap, and so a splitting of that size doesn't show a real distortion. A guest's move off its site may be false too. Orbitals are Kohn–Sham ones at the supercell's one k-point, which misses the band edges, and count from that functional's own valence-band top with no correction for the cell's charge, so they aren't transition levels. The nearest atoms needn't all be bonded.", "host_band_edges_on_r²SCAN+rVV10's_structure_with_the_mean_potentials_aligned": {"r²SCAN+rVV10": {"valence_band_top_eV": 0.0, "conduction_band_bottom_eV": 1.24}, "HSE06": {"valence_band_top_eV": -0.19, "conduction_band_bottom_eV": 1.43}}, "host_static_permittivity_in_r²SCAN_principal_values": [16.8, 17.2, 20.9], "r²SCAN+rVV10": {"moments_and_shares": "within VASP's atomic spheres", "nearest_atoms_of_the_replaced_atom_Å": {"Ge": [2.54, 2.55, 2.57]}, "by_charge": {"+1": {"nearest_atoms_Å": {"Ge": [2.52, 2.55, 3.11]}, "guest_off_its_site_Å": 0.16, "largest_move_of_a_host_atom_Å": 0.63, "the_cell's_moment_μB": 0, "highest_filled_orbital": {"eV": -0.25, "percent_on_the_guest": 0}, "lowest_empty_orbital": {"eV": 1.29, "percent_on_the_guest": 2}}, "-1": {"nearest_atoms_Å": {"Ge": [2.46, 2.82, 3.03, 3.03]}, "guest_off_its_site_Å": 0.27, "largest_move_of_a_host_atom_Å": 1.1, "the_cell's_moment_μB": 0, "highest_filled_orbital": {"eV": 0.54, "percent_on_the_guest": 3}, "lowest_empty_orbital": {"eV": 1.34, "percent_on_the_guest": 1}}}}, "HSE06": {"moments_and_shares": "Hirshfeld's and Voronoi's, in our DFT code", "nearest_atoms_of_the_replaced_atom_Å": {"Ge": [2.54, 2.55, 2.56]}, "by_charge": {"+1": {"nearest_atoms_Å": {"Ge": [2.52, 2.55, 3.13]}, "guest_off_its_site_Å": 0.17, "largest_move_of_a_host_atom_Å": 0.63, "the_cell's_moment_μB": 0, "highest_filled_orbital": {"eV": -0.26, "percent_on_the_guest": 0}, "lowest_empty_orbital": {"eV": 1.7, "percent_on_the_guest": 2}}, "-1": {"nearest_atoms_Å": {"Ge": [2.46, 2.75, 3.03, 3.06]}, "guest_off_its_site_Å": 0.3, "largest_move_of_a_host_atom_Å": 1.09, "the_cell's_moment_μB": 0, "highest_filled_orbital": {"eV": 0.58, "percent_on_the_guest": 3}, "lowest_empty_orbital": {"eV": 1.76, "percent_on_the_guest": 1}}}}, "DD-RSH-CAM": {"moments_and_shares": "Hirshfeld's and Voronoi's, in our DFT code", "nearest_atoms_of_the_replaced_atom_Å": {"Ge": [2.54, 2.56, 2.57]}, "by_charge": {"+1": {"nearest_atoms_Å": {"Ge": [2.52, 2.55, 3.13]}, "guest_off_its_site_Å": 0.17, "largest_move_of_a_host_atom_Å": 0.63, "the_cell's_moment_μB": 0, "highest_filled_orbital": {"eV": -0.25, "percent_on_the_guest": 0}, "lowest_empty_orbital": {"eV": 1.65, "percent_on_the_guest": 2}}, "-1": {"nearest_atoms_Å": {"Ge": [2.45, 2.82, 3.01, 3.05]}, "guest_off_its_site_Å": 0.29, "largest_move_of_a_host_atom_Å": 1.09, "the_cell's_moment_μB": 0, "highest_filled_orbital": {"eV": 0.56, "percent_on_the_guest": 3}, "lowest_empty_orbital": {"eV": 1.7, "percent_on_the_guest": 1}}}}}, "structure": {"host": {"relaxed_in": "r²SCAN+rVV10", "relaxed_by": "our DFT code", "cell": {"a": 5.773, "b": 5.773, "c": 11.269, "alpha": 101.96, "beta": 101.63, "gamma": 101.46}, "sites": [["Ge", "2i", 0.1141, 0.2519, 0.1172], ["Ge", "2i", 0.2436, 0.6238, 0.6297], ["Ge", "2i", 0.2426, 0.8629, 0.371], ["Ge", "2i", 0.3783, 0.2491, 0.8775], ["Se", "2i", 0.299, 0.2985, 0.3499], ["S", "2i", 0.1939, 0.2135, 0.657], ["S", "2i", 0.2077, 0.6946, 0.1495], ["S", "2i", 0.2966, 0.8087, 0.8512]], "starting_structure": "an ordered model of a disordered alloy, made by putting other elements into a structure from the Materials Project or the Crystallography Open Database and relaxing it with the learned potential PET-OMat"}, "defect_in_r²SCAN+rVV10": {"supercell_vectors_Å": [[2.353, -11.303, 0.0], [-11.546, -0.059, -0.001], [-3.515, 2.827, -10.665]], "the_16_nearest_atoms_from_the_guest_by_charge_Å": {"+1": [["Ge", 0.09, -2.5, 0.31], ["Ge", 2.5, 0.44, 0.31], ["Ge", -0.86, 0.65, -2.92], ["Ge", -1.21, 3.21, 0.34], ["Ge", -3.39, 0.51, 0.33], ["S", 2.79, 0.01, -2.04], ["S", 0.55, -2.78, -2.04], ["S", 2.24, 2.81, 0.04], ["S", -2.28, -2.78, 0.03], ["Ge", -1.47, 1.13, 3.12], ["S", -0.72, 2.92, -2.05], ["S", -3.05, 0.04, -2.06], ["Se", 1.05, 1.47, 3.31], ["S", -1.29, -1.27, 3.38], ["Ge", 2.14, -1.66, 3.1], ["Ge", 1.7, 3.25, -2.33]], "-1": [["Ge", 0.83, -2.28, 0.35], ["Ge", -0.49, 0.5, -2.73], ["Ge", 2.91, -0.72, 0.45], ["Ge", -3.0, 0.35, 0.33], ["Ge", -0.83, 3.11, 0.36], ["S", -2.74, -0.05, -2.08], ["Ge", -1.13, 1.02, 3.1], ["S", -0.38, 2.83, -2.03], ["S", -2.19, -2.79, 0.03], ["S", 0.95, -2.85, -1.99], ["S", 3.15, -0.2, -1.92], ["S", 2.45, 2.8, 0.11], ["S", -0.95, -1.37, 3.41], ["Se", 1.41, 1.34, 3.34], ["Ge", -2.48, -2.5, -2.29], ["S", -3.23, 2.78, 0.09]]}}}, "notes": {"on all the methods": ["Charges from +1 to −1 were calculated, in a supercell of 64 atoms whose images lie 11.5 Å apart. There, at one mean-value k-point, away from Γ, VASP relaxed 37 defect structures with PBEsol, and then, with r²SCAN+rVV10, the best at each charge that the defect held. A relaxation stops, often at its first step in the second functional, once it is predicted to gain under 4 meV more in the first or 8 meV in the second (16 after its first step), and that gain is counted. One that runs out of steps may have up to 50 meV left. The size correction (after Kumagai and Oba) uses a static permittivity of 17 to 21 by axis. Of the structures in PBEsol, 20 began from random distortions, at charges of +1, 0 and −1. Where PBEsol left other forms near the best there, the lowest few were relaxed in r²SCAN+rVV10 too. Last, two in PBEsol began from the best structure of a nearby charge. That stage, with its finds carried to nearby charges, lowered the first supercell's own state by 0.06 eV at −1. After all that, one more structure was supplied, since other runs of ours suggested a lower state or a further stable charge. At −1 there was one from an earlier search of ours for the same defect, in PBEsol and r²SCAN. That one was relaxed in r²SCAN+rVV10 in the first supercell and, if it was sound there, in the larger one, which decides. That lowered r²SCAN+rVV10's own state by 0.42 eV at −1. No such find was supplied at other charges, whose changes in the larger supercell stay as they were.", "Only the nearest neighbours are listed, so longer bonds may be left out.", "Every value leaves out spin–orbit coupling, which in r²SCAN+rVV10 hardly changes the host's gap.", "The host was relaxed with its symmetry kept. On a coarser k-mesh that both codes took, VASP's gap with the supercell's PAW files differs from our DFT code's in HSE06 by +0.005 eV (+0.3%), and in DD-RSH-CAM by +0.045 eV (+2.9%). The conduction-band bottom is set by our DFT code's gap, so depths below it from VASP's cells would change by as much against VASP's own.", "DD-RSH-CAM's share of exact exchange comes from the electronic permittivity in r²SCAN, and wasn't made self-consistent. Fitted to the screening in the random-phase approximation on r²SCAN's bands, its inverse range is 1.26 Å⁻¹.", "The search can still miss a lower structure. In 91 settled defects of a random sample, twelve further random starting structures at each charge that they held lowered the least energy at some Fermi level by over 0.1 eV in 11, in r²SCAN's first supercell. The median of those falls was 0.4 eV (17% of the gap), and the largest 1.9 eV. Counting unstable charges too, 27 of 424 states fell by over 0.1 eV. This record's values include no such further random structures.", "At a charge of −1, the stage with random starts replaced the search's earlier state, for a gain of under 0.5 eV. That earlier state didn't go on to any larger supercell or hybrid, where it could be the lower. ", "To scale any error here, 0.1 eV is 6.2% of this crystal's gap in HSE06. The tests and other runs of ours that the methods' notes cite mostly used earlier builds of the programs."], "on r²SCAN+rVV10": ["Aligned by the mean electrostatic potential, HSE06's valence-band top lies 0.19 eV below r²SCAN+rVV10's, and its conduction-band bottom 0.19 eV above r²SCAN+rVV10's, whose gap is 1.24 eV with the supercell's settings. Unless it is said below, a deep level stays put while those edges move, so its depth changes by that edge's shift.", "With r²SCAN+rVV10, VASP also relaxed the states that are stable or nearly so in a larger supercell, of 144 atoms whose images lie 15.3 Å apart, and corrected them likewise. That changed their energies by −0.01 eV at +1, +0.05 eV at 0 and −0.04 eV at −1. In that cell they and the perfect crystal were last relaxed with four k-points in place of one, which by itself changed their energies by up to 0.01 eV, except that a state with a trapped or a widely spread carrier kept one, and takes that change from a state without it. The results include those changes, while the structures and the relaxation that follows a capture are the first cell's. Any other charge takes the change of the nearest one that was repeated. Counting from the valence-band top, the first cell alone gave (+1/−1) at 1.37 eV.", "The level (+1/−1) takes more than one electron at once (negative U), and there the charge 0 lies 0.23 eV higher.", "At a charge of +1, it has 2 Ge at 2.52 to 2.55 Å, where Se had 3 Ge at 2.55 Å (of which 1 Ge is now 3.11 Å away). At a charge of −1, it has 2 Ge at 2.46 to 2.82 Å, where Se had 3 Ge at 2.55 Å (of which 1 Ge is now 3.03 Å away), and lies 0.3 Å off the site, and one Ge atom has moved 1.1 Å off its site.", "These energies put the crystal 27 meV per atom above its competing phases of other formulas, which is within the functional's error, so it is taken as level with them, which narrows the chemical potentials' range or fixes them.", "The following capture's numbers are only for information, and aren't settled, since a carrier has a wide orbital, which so small a cell confines. At a charge of −1 the defect can capture a hole from the valence-band top, which frees 1.12 eV. The atoms then move, by 11.4 amu^½ Å in mass-weighted distance. Any error in HSE06's gap passes into these energies. So this capture's relaxation may include a step from one well to another, which one pair of parabolas doesn't describe, and no phonon energy, Huang–Rhys factor, barrier or width is given. This capture is at the level (0/−1), 1.12 eV above the valence-band top and 0.50 eV below the conduction-band bottom. That isn't among the levels above, since the state at a charge of 0 misses being stable by 0.23 eV where it comes nearest. In that state, with one unpaired electron and 37% of the atoms' spin on five Ge, it has 2 Ge at 2.49 to 2.67 Å, where Se had 3 Ge at 2.55 Å (of which 1 Ge is now 3.07 Å away).", "Cl₂ is taken as no richer than at 1000 K and 1 bar, and all else is at 0 K. With the Fermi level less than 0.01 eV above the valence-band top its energy is below zero, so it would form until it had pushed the Fermi level back.", "The chemical potentials rest on energies at 0 K in r²SCAN+rVV10, by our DFT code, of the elements, the host and any competing phases, each relaxed within its symmetry and searched for lower magnetic states in small cells. Those phases were picked from lists of known and predicted crystals by earlier calculations and learned potentials' estimates, so one may have been missed. Unmeasured cells that seem to be only the host with a little of the guest weren't counted.", "The potentials depend on a compound that is made of molecules, and is counted as a solid at 0 K. If it's a gas in a real growth, the defect's cost could differ by an eV or more."], "on HSE06": ["Our DFT code then relaxed the perfect cell and four of the defect's structures in HSE06, on the same lattice but without dispersion forces. The perfect cell's atoms moved by up to 0.02 Å, which gained 0.02 eV, and the defect's structures were given the same moves beforehand. The valence-band top and the gap of 1.64 eV are HSE06's by our DFT code for the crystal's own cell, whose atoms were relaxed likewise, but on a k-mesh and with its symmetry kept. That widened the gap by 0.02 eV.", "At each structure's end our DFT code searched for a lower electronic state, with the net spin free. The atoms were held in that search, so it can miss a state that is lower only once they have moved. For the states that count it found none more than 0.03 eV lower.", "Last, this hybrid relaxed the defect straight from each supplied structure. At −1 that gave the state that counts, whose gain on relaxing is from there.", "With r²SCAN+rVV10, VASP also relaxed the states that are stable or nearly so in a larger supercell, of 144 atoms whose images lie 15.3 Å apart, and corrected them likewise. That changed their energies by −0.01 eV at +1, +0.05 eV at 0 and −0.04 eV at −1. In that cell they and the perfect crystal were last relaxed with four k-points in place of one, which by itself changed their energies by up to 0.01 eV, except that a state with a trapped or a widely spread carrier kept one, and takes that change from a state without it. HSE06 wasn't run in that cell, and its energies at those charges are given the same changes. Any other charge takes the change of the nearest one that was repeated.", "As the Fermi level rises through the gap, the defect's charge goes from +1 to −1. (+1/−1) lies 1.41 eV above the valence-band top and 0.23 eV below the conduction-band bottom. It takes more than one electron at once (negative U), and there the charge 0 lies 0.11 eV higher.", "Counting from the valence-band top, the study from r²SCAN+rVV10's energies, in HSE06's gap of 1.62 eV on r²SCAN's structure, has (+1/−1) at 1.35 eV.", "At a charge of +1, it has 2 Ge at 2.52 to 2.55 Å, where Se had 3 Ge at 2.54 Å (of which 1 Ge is now 3.13 Å away). At a charge of −1, it has 2 Ge at 2.46 to 2.75 Å, where Se had 3 Ge at 2.54 Å (of which 1 Ge is now 3.06 Å away), and lies 0.3 Å off the site, and one Ge atom has moved 1.1 Å off its site.", "The defect's own relaxation in HSE06 gained 0.02 eV at +1, 0.02 eV at 0 and 0.24 eV at −1.", "The following capture's numbers are only for information, and aren't settled, since one of its two states isn't counted as stable. At a charge of −1 the defect can capture a hole from the valence-band top, which frees 1.30 eV. The atoms then move, by 11.7 amu^½ Å in mass-weighted distance, and give 0.66 eV to phonons, so the emission peaks at 0.64 eV. Of that relaxation, 0.06 eV is the correction for the cell's size, mostly for the ions' polarisation beyond it. The motion and its forces are only those within the cell. Any error in HSE06's gap passes into these energies. So this capture's relaxation may include a step from one well to another, which one pair of parabolas doesn't describe, and no phonon energy, Huang–Rhys factor, barrier or width is given. This capture is at the level (0/−1), 1.30 eV above the valence-band top and 0.33 eV below the conduction-band bottom. That isn't among the levels above, since the state at a charge of 0 misses being stable by 0.11 eV where it comes nearest. In that state, with one unpaired electron and 32% of the atoms' spin on five Ge, it has 2 Ge at 2.48 to 2.70 Å, where Se had 3 Ge at 2.54 Å (of which 1 Ge is now 3.06 Å away)."], "on DD-RSH-CAM": ["Our DFT code then relaxed the perfect cell and four of the defect's structures in DD-RSH-CAM, on the same lattice but without dispersion forces. The perfect cell's atoms moved by up to 0.01 Å, which gained 0.01 eV, and the defect's structures were given the same moves beforehand. The valence-band top and the gap of 1.57 eV are DD-RSH-CAM's by our DFT code for the crystal's own cell, whose atoms were relaxed likewise, but on a k-mesh and with its symmetry kept. That widened the gap by 0.01 eV. DD-RSH-CAM's share of exact exchange falls from 100% at short range to 9% at long range, which is the inverse of the crystal's electronic permittivity, and is half way between at 0.4 Å.", "At each structure's end our DFT code searched for a lower electronic state, with the net spin free. The atoms were held in that search, so it can miss a state that is lower only once they have moved. For the states that count it found none more than 0.03 eV lower.", "Last, this hybrid relaxed the defect straight from each supplied structure. At −1 that gave the state that counts, whose gain on relaxing is from there.", "With r²SCAN+rVV10, VASP also relaxed the states that are stable or nearly so in a larger supercell, of 144 atoms whose images lie 15.3 Å apart, and corrected them likewise. That changed their energies by −0.01 eV at +1, +0.05 eV at 0 and −0.04 eV at −1. In that cell they and the perfect crystal were last relaxed with four k-points in place of one, which by itself changed their energies by up to 0.01 eV, except that a state with a trapped or a widely spread carrier kept one, and takes that change from a state without it. DD-RSH-CAM wasn't run in that cell, and its energies at those charges are given the same changes. Any other charge takes the change of the nearest one that was repeated.", "As the Fermi level rises through the gap, the defect's charge goes from +1 to −1. (+1/−1) lies 1.39 eV above the valence-band top and 0.18 eV below the conduction-band bottom. It takes more than one electron at once, but there the charge 0 lies 0.04 eV higher, so near that a negative U isn't shown.", "Counting from the valence-band top, the study from r²SCAN+rVV10's energies, in HSE06's gap of 1.6 eV, has (+1/−1) at 1.35 eV. That puts (+1/−1) 0.26 eV below HSE06's conduction-band bottom.", "At a charge of +1, it has 2 Ge at 2.52 to 2.55 Å, where Se had 3 Ge at 2.55 Å (of which 1 Ge is now 3.13 Å away). At a charge of −1, it has 2 Ge at 2.45 to 2.82 Å, where Se had 3 Ge at 2.55 Å (of which 1 Ge is now 3.05 Å away), and lies 0.3 Å off the site, and one Ge atom has moved 1.1 Å off its site.", "The defect's own relaxation in DD-RSH-CAM gained 0.01 eV at +1, 0.01 eV at 0 and 0.24 eV at −1.", "The following capture's numbers are only for information, and aren't settled, since one of its two states isn't counted as stable. At a charge of −1 the defect can capture a hole from the valence-band top, which frees 1.35 eV. The atoms then move, by 11.5 amu^½ Å in mass-weighted distance, and give 0.71 eV to phonons, so the emission peaks at 0.64 eV. Of that relaxation, 0.06 eV is the correction for the cell's size, mostly for the ions' polarisation beyond it. The motion and its forces are only those within the cell. Any error in DD-RSH-CAM's gap passes into these energies. So this capture's relaxation may include a step from one well to another, which one pair of parabolas doesn't describe, and no phonon energy, Huang–Rhys factor, barrier or width is given. This capture is at the level (0/−1), 1.35 eV above the valence-band top and 0.22 eV below the conduction-band bottom. That isn't among the levels above, since the state at a charge of 0 misses being stable by 0.04 eV where it comes nearest. In that state, with one unpaired electron, it has 2 Ge at 2.49 to 2.69 Å, where Se had 3 Ge at 2.55 Å (of which 1 Ge is now 3.08 Å away)."]}, "run_times": ["HSE06 single point, with a search for lower states, in our DFT code, 2 runs (64 atoms): 266 to 390 s each on 8 vCPUs (AMD EPYC, Intel Xeon).", "HSE06 relaxation, with a search for lower states, in our DFT code, 6 runs (64 atoms): 383 to 1,390 s each on 8 vCPUs (AMD EPYC, Intel Xeon).", "HSE06 band edges of the host in our DFT code, 2 runs (16 atoms): 74 to 84 s each on 16 vCPUs (Intel Xeon).", "HSE06 relaxation of the host's own cell in our DFT code (16 atoms): 64 s on 8 vCPUs (Intel Xeon).", "DD-RSH-CAM single point, with a search for lower states, in our DFT code, 2 runs (64 atoms): 392 to 1,151 s each on 8 vCPUs (AMD EPYC, Intel Xeon).", "DD-RSH-CAM relaxation, with a search for lower states, in our DFT code, 5 runs (64 atoms): 534 to 1,757 s each on 8 vCPUs (AMD EPYC, Intel Xeon).", "DD-RSH-CAM band edges of the host in our DFT code, 2 runs (16 atoms): 119 to 123 s each on 16 vCPUs (Intel Xeon).", "DD-RSH-CAM relaxation of the host's own cell in our DFT code (16 atoms): 215 s on 8 vCPUs (Intel Xeon).", "HSE06 single point of a reference in our DFT code, 2 runs (2 to 3 atoms): 5 to 19 s each on 8 vCPUs (AMD EPYC).", "r²SCAN+rVV10 single point, with a search for lower states, in our DFT code, 3 runs (64 atoms): 96 to 227 s each on 8 vCPUs (AMD EPYC, Intel Xeon).", "r²SCAN+rVV10 single point of a reference in our DFT code, 2 runs (2 to 3 atoms): 3 to 4 s each on 8 vCPUs (AMD EPYC)."]}